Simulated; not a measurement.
{"formula": "ScBO3", "space_group": "R-3c", "property": "point defect", "of": {"defect": "interstitial Sc"}, "method": {"name": "HSE06 supercell at one k-point, with the atoms held where r²SCAN left them after a search in PBEsol, and corrected for its size", "program": "VASP 6.6.1, with our DFT code for the band gap and the permittivities, and pydefect 0.10.1 for the correction", "known_error": "This sort of defect wasn't checked systematically, but donors' levels deeper than 0.1 eV were 0.3 eV from measured ones on average, and anion vacancies' 0.5 eV."}, "notes": ["Charges from +3 to −1 were calculated, in a supercell of 80 atoms whose images lie 9.5 Å apart. There, at one mean-value k-point, away from Γ, VASP relaxed 13 defect structures with PBEsol, and then, with r²SCAN, the best at each charge that the defect held. A relaxation stops, often at its first step in the second functional, once it is predicted to gain under 4 meV more in the first or 8 meV in the second, and that gain is counted. One that runs out of steps may have up to 50 meV left. The size correction (after Kumagai and Oba) uses a static permittivity of 12.6 to 13.4 by axis.", "Where Sc has a partly filled d or f shell, its levels are less sure, since its structures and spins are r²SCAN's, and a hybrid too can misplace such a shell.", "Each charge's spin was chosen in PBEsol, at a k-point that splits degenerate levels, so a higher one may be the true one. Only its likeliest places were calculated, so a lower one may have been missed. Only the nearest neighbours are listed, so longer bonds may be left out.", "The remaining notes are on the crystal's structure and ground state.", "The gap in r²SCAN is typically 20 to 30% too narrow, by our tests."], "caution": "Some of these results are doubtful; see the notes after them.", "values": {"host_band_gap_eV": 6.3, "stable_charges": null, "transition_levels": [{"charges": "+3/+2", "above_valence_band_eV": 4.44, "below_conduction_band_eV": 1.85}, {"charges": "+2/-1", "above_valence_band_eV": null, "below_conduction_band_eV": null}]}, "structure": {"cell": {"a": 4.763, "c": 15.302}, "sites": [["Sc", "6b", 0, 0, 0], ["B", "6a", 0, 0, 0.25], ["O", "18e", 0.2893, 0, 0.25]], "relaxed_in": "r²SCAN", "starting_structure": "a measured one from the Crystallography Open Database"}, "ground_state": {"method": "r²SCAN", "program": "our DFT code", "energy_above_hull_meV_per_atom": 0, "magnetic_order": "none"}, "notes_on_the_results": {"notes": ["VASP then ran HSE06 on five of the defect's structures and on the perfect cell, with the atoms held. Those are the states that were stable in r²SCAN or might become so, and the hybrid hasn't tested any other charge. The valence-band top is the perfect cell's highest level, moved by r²SCAN's step from its k-point to the true top, and the gap of 6.3 eV is HSE06's by our DFT code.", "The study in r²SCAN has these doubts. The closed shell at a charge of +1 came out unstable beside a stable open one, from whose structure it wasn't started. So a lower form or spin of it may have been missed, and its energy and levels aren't settled. The hybrid ran only on its structures, so a level beside a charge of +1 isn't settled here either.", "As the Fermi level rises through the gap, the defect's charge seems to go from +3 to +2, then −1. (+3/+2) lies 4.44 eV above the valence-band top and 1.85 eV below the conduction-band bottom. (+2/−1) isn't settled, and came out 5.74 eV above the valence-band top and 0.56 eV below the conduction-band bottom. It takes more than one electron at once (negative U), and there the charge +1 lies 0.29 eV higher and 0 lies 0.01 eV higher.", "Counting from the valence-band top, the study from r²SCAN's energies, in the same gap, has (+3/+2) at 4.34 eV; (+2/0) at 5.55 eV; (0/−1) at 5.57 eV. Not all of that study's levels are settled.", "At a charge of +3, it has 6 O at 1.90 to 2.19 Å, and one B atom has moved 1.5 Å away from it. At a charge of +2, with one unpaired electron and 92% of the atoms' spin on two Sc, it has 6 O at 1.94 to 2.18 Å, and one B atom has moved 1.5 Å away from it. At a charge of −1, with two unpaired electrons and 74% of the atoms' spin on four Sc, it has 1 B at 2.14 Å, 6 O at 2.15 Å and 4 Sc at 2.72 to 2.82 Å, and one B atom has moved 0.8 Å away from it.", "HSE06 often makes so wide a gap too narrow, by a few tenths of an eV or, in the widest, by over 2 eV, so levels may lie further from one edge or both than is given, and one just inside the true gap may be missed."]}, "run_times": {"this_property": ["Our DFT code, r²SCAN single point (10 atoms, 108 k-points): 5 s on 4 vCPUs (AMD EPYC).", "Our DFT code, HSE06 single point with band energies (10 atoms, 4×4×4 k-mesh, bands at 1 k-point): 11 s on 16 vCPUs (AMD EPYC).", "Our DFT code, r²SCAN single point with band energies (10 atoms, 196 k-points, bands at 4 k-points): 7 s on 4 vCPUs (AMD EPYC).", "Our DFT code, r²SCAN DFPT Γ-point phonons, permittivity and Born charges with their ground state (10 atoms, 108 k-points, further k-points of its own for the field's response): 11 s on 16 vCPUs (AMD EPYC).", "pydefect, finite-size charge corrections, 20 runs: 2 to 4 s each on 4 vCPUs, summing to 52 s.", "Its runs, timed or not, include those on the perfect crystal, and the semilocal search for the defect's structures."]}}